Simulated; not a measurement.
{"formula": "Y3Ga5HfO14", "space_group": "P321", "property": "electronic permittivity and Born charges", "method": {"name": "HSE06 perturbation theory, with the ions held, on the structure from r²SCAN", "program": "dft", "known_error": "In our tests of HSE06 on 19 crystals without moments, the electronic permittivity was typically 2% from the measured one, and at worst 35% too low."}, "notes": ["The indices and the reflectance, at normal incidence, hold well below the gap and above the vibrations, and the polarisability is by Clausius and Mossotti's relation. A single permittivity is a mean over directions, and the single index and the reflectance follow from the mean electronic permittivity. The principal indices are listed lowest first, and the birefringence is their spread.", "Tensors have x along a and y in the plane of a and b, and a Born tensor is that of the atom at its site's listed position, with a row for each direction of the field. An element's sites are numbered in the structure's order.", "The values leave out spin–orbit coupling.", "The remaining notes are on the crystal's structure and ground state.", "The gap in r²SCAN is typically 20 to 30% too narrow, by our tests."], "caution": "Some of these results are doubtful; see the notes after them.", "values": {"electronic_permittivity": 3.59, "refractive_index": 1.9, "principal_refractive_indices": [1.878, 1.878, 1.93], "birefringence": 0.051, "reflectance_below_the_gap": 0.096, "electronic_polarisability_Å3_per_formula_unit": 31.3, "electronic_permittivity_tensor": [[3.53, 0, 0], [0, 3.53, 0], [0, 0, 3.72]], "born_charges_e": [{"site": "Y", "mean": 3.83, "tensor": [[4.18, 0, 0], [0, 3.66, -0.12], [0, -0.06, 3.64]]}, {"site": "Ga1", "mean": 2.68, "tensor": [[2.57, -0.07, 0], [0.07, 2.57, 0], [0, 0, 2.9]]}, {"site": "Ga2", "mean": 3.07, "tensor": [[3.19, 0, 0], [0, 2.71, 0.22], [0, -0.07, 3.31]]}, {"site": "Hf", "mean": 4.62, "tensor": [[4.28, 0, 0], [0, 4.28, 0], [0, 0, 5.3]]}, {"site": "O1", "mean": -2.06, "tensor": [[-1.98, 0.06, 0], [-0.06, -1.98, 0], [0, 0, -2.22]]}, {"site": "O2", "mean": -2.29, "tensor": [[-1.96, 0.2, 0.43], [0.26, -2.42, 0.34], [0.36, 0.31, -2.48]]}, {"site": "O3", "mean": -2.14, "tensor": [[-2.31, 0.18, 0.07], [0.09, -1.99, -0.39], [0.02, -0.4, -2.1]]}]}, "structure": {"cell": {"a": 8.01, "c": 5.091}, "sites": [["Y", "3e", 0.4253, 0, 0], ["Ga", "2d", "1/3", "2/3", 0.4642], ["Ga", "3f", 0.7537, 0, 0.5], ["Hf", "1a", 0, 0, 0], ["O", "2d", "1/3", "2/3", 0.8186], ["O", "6g", 0.0721, 0.232, 0.7521], ["O", "6g", 0.1338, 0.6718, 0.2874]], "relaxed_in": "r²SCAN", "starting_structure": "a guess, made by putting other elements into another crystal's structure, and relaxing or resizing it with learned potentials"}, "ground_state": {"method": "r²SCAN", "program": "dft", "energy_above_hull_meV_per_atom": 75, "magnetic_order": "none"}, "notes_on_the_results": {"notes": ["The structure's stability wasn't tested in HSE06. In r²SCAN a vibration at Γ is imaginary, at 50i cm⁻¹."]}, "run_times": {"this_property": ["HSE06 single point (23 atoms, 9 k-points): 21 s on 16 vCPUs (Intel Xeon).", "HSE06 DFPT permittivity and Born charges with their ground state (23 atoms, 9 k-points, further k-points of its own for the field's response): 2.0 min on 16 vCPUs (Intel Xeon).", "Together these used 37 vCPU-minutes."]}}